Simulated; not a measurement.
{"formula": "Ag3AuSe2", "space_group": "I4_132", "property": "point defect", "of": {"defect": "interstitial H"}, "method": {"name": "r²SCAN supercell at one k-point, searched from several starting structures in PBEsol, corrected for its size, and set against HSE06's band edges", "program": "VASP 6.6.1, with our DFT code for the band edges and the permittivity, and pydefect 0.10.1 for the correction", "known_error": "Hydrogen's levels were 0.07 eV from measured ones on average in eight semiconductors; formation energies were 0.5 eV off for Schottky and Frenkel pairs, nearly all in halides, and a like calculation of neutral oxygen vacancies was 0.8 eV off."}, "notes": ["Charges from +1 to −1 were calculated, in a supercell of 48 atoms whose images lie 10.0 Å apart. There, at one mean-value k-point, away from Γ, VASP relaxed eleven defect structures with PBEsol, and then, with r²SCAN, the best at each charge that the defect held. A relaxation stops, often at its first step in the second functional, once it is predicted to gain under 4 meV more in the first or 8 meV in the second, and that gain is counted. One that runs out of steps may have up to 50 meV left. The size correction (after Kumagai and Oba) uses a static permittivity of 21, from our DFT code's perturbation theory with r²SCAN. That functional gives this crystal a direct gap of only 0.43 eV, so the permittivity is a rough one, from a coarse k-mesh that avoids the points of high symmetry.", "H₂ is taken as no richer than at 1000 K and 1 bar, and all else is at 0 K.", "Only its likeliest places were calculated, so a lower one may have been missed. Only the nearest neighbours are listed, so longer bonds may be left out.", "The remaining notes are on the crystal's structure and ground state.", "r²SCAN puts Cu's and Ag's filled d levels too high, so such a compound's gap is typically 0.6 to 1.1 eV too narrow, and can close."], "caution": "The crystal's structure or ground state is in some doubt; see the notes after the results.", "structure": {"cell": {"a": 10.036}, "sites": [["Ag", "24f", 0.3708, 0, 0.25], ["Au", "8a", 0.125, 0.125, 0.125], ["Se", "16e", 0.2675, 0.2675, 0.2675]], "relaxed_in": "r²SCAN", "starting_structure": "a measured one from the Crystallography Open Database"}, "values": {"host_band_gap_eV": 0.89, "stable_charges": [1, 0], "transition_levels": [{"charges": "+1/0", "above_valence_band_eV": 0.88, "below_conduction_band_eV": 0.01, "kind": "shallow donor"}], "formation_energy_with_fermi_level_at_valence_band_top_eV": {"+1": 1.03, "0": 1.91, "-1": 2.98}, "formation_energy_with_fermi_level_in_mid_gap_eV": 1.47, "growth_for_these_energies": {"favours_the_defect": "most", "chemical_potentials_from_elements_at_0_K_eV": {"H": -0.71}, "in_equilibrium_with": ["H₂ gas at 1000 K and 1 bar"]}}, "ground_state": {"method": "r²SCAN", "program": "our DFT code", "energy_above_hull_meV_per_atom": 0, "magnetic_order": "none"}, "notes_on_the_results": {"notes": ["Aligned by the mean electrostatic potential, HSE06's valence-band top lies 0.37 eV below r²SCAN's, and its conduction-band bottom 0.12 eV above r²SCAN's, whose gap is 0.40 eV with the supercell's settings. These values leave out spin–orbit coupling, which widens the ground state's gap by 0.02 eV. Unless it is said below, a deep level stays put while those edges move, so its depth changes by that edge's shift.", "The level (+1/0) is shallow: no deeper state of its electron was found by a search that began in PBEsol, and a hydrogen-like model with a calculated band mass of 0.2 free-electron masses binds it by under 0.01 eV. No negative state was found to be stable in the gap (though the crossing (+1/−1) lies only 0.09 eV inside the conduction band).", "At a charge of +1, it has 1 Se at 1.53 Å.", "At a charge of −1 it or the atoms near it can rearrange, but the best such structure that was found misses being stable by 0.18 eV where it comes nearest: it has 2 Ag at 1.76 Å.", "The remaining notes are on the crystal's structure and ground state.", "The ground state's band edges weren't searched for again with spin–orbit coupling, so its gap with that may be too wide."]}, "run_times": {"this_property": ["Our DFT code, HSE06 single point, 2 runs (24 atoms, 3×3×3 k-mesh): 1.7 min each on 16 vCPUs (AMD EPYC).", "Our DFT code, r²SCAN single point with band energies (24 atoms, 32 k-points, bands at 4 k-points): 22 s on 4 vCPUs (AMD EPYC).", "Our DFT code, r²SCAN DFPT permittivity and Born charges with their ground state (24 atoms, 3×3×3 k-mesh): 12 min on 16 vCPUs (AMD EPYC).", "Our DFT code, r²SCAN DFPT Γ-point phonons with their ground state (24 atoms, 3×3×3 k-mesh): 35 min on 16 vCPUs (AMD EPYC).", "pydefect, finite-size charge corrections, 11 runs: 2 to 3 s each on 4 vCPUs (AMD EPYC), summing to 26 s.", "Its runs, timed or not, include those on the perfect crystal, and any on an element, but not those behind its hull of competing phases."]}}